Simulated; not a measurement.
{"formula": "KLiFeBr5", "space_group": "C2/c", "property": "magnetic ground state among collinear orders", "method": {"name": "r²SCAN+U+rVV10 (U = 2.5 eV on Fe)", "program": "dft", "known_error": "On oxides and halides with a U in our tests, it told rightly whether a magnet has a net moment or is an antiferromagnet in 158 of 184, missed measured ordered moments by 0.3 μB on average, and gave an order to 10 of 11 that really have none. Its competing phases and elements may have used any of our builds. Put on one zero, their energies agreed within 0.13 meV per atom in nine of ten, but about one magnetic run in fifty ended in another state."}, "notes": ["The moments are spins alone, and a site's is that within a sphere whose radius is about 0.4 of its atom's shortest bond.", "A label such as Br2 counts that element's sites, in the structure's order.", "In our tests on five chlorides and bromides, the gap in r²SCAN with a U was up to 1.5 eV too narrow."], "caution": "Some of these results are doubtful; see the notes after them.", "structure": {"cell": {"a": 9.435, "b": 12.123, "c": 9.104, "beta": 110.64}, "sites": [["K", "4e", 0, 0.3327, 0.25], ["Li", "4a", 0, 0, 0], ["Fe", "4e", 0, 0.672, 0.25], ["Br", "4e", 0, 0.0701, 0.25], ["Br", "8f", 0.1279, 0.2168, 0.6249], ["Br", "8f", 0.1717, 0.4377, 0.9478]], "relaxed_in": "r²SCAN+U+rVV10 (U = 2.5 eV on Fe)", "starting_structure": "a calculated one from the Alexandria database"}, "values": {"magnetic_order": "antiferromagnetic", "kind_of_order_is_decided_in_this_method": true, "net_moment_μB_per_formula_unit": 0.0, "site_moments_μB": {"Fe": [3.89, -3.89], "Br2": [0.13, -0.13], "Br3": [0.13, -0.13]}, "list_of_orders": [{"order": "the ground state's order (spins opposed in all of the Fe–Fe pairs at 5.60 Å and none at 6.17 Å)", "energy_meV_per_magnetic_atom": -5.3}, {"order": "spins opposed in none of the Fe–Fe pairs at 5.60 Å and half at 6.17 Å", "energy_meV_per_magnetic_atom": -3.8}, {"order": "spins opposed in half of the Fe–Fe pairs at 5.60 Å and half at 6.17 Å", "energy_meV_per_magnetic_atom": -3.6}, {"order": "spins opposed in half of the Fe–Fe pairs at 5.60 Å and none at 6.17 Å", "energy_meV_per_magnetic_atom": -3.3}, {"order": "parallel spins", "energy_meV_per_magnetic_atom": 0}]}, "ground_state": {"method": "r²SCAN+U+rVV10", "program": "dft", "energy_above_hull_meV_per_atom": 45}, "notes_on_the_results": {"notes": ["By their coarse meshes of k-points, the list's energies can be several meV off.", "Spins are opposed in all of the Fe–Fe pairs at 5.60 Å and in none at 6.17 Å. The spins form alternating (100) layers, 4.4 Å apart.", "This is the lowest state found from ten collinear starts. The list's distances and energies, per Fe, are from rougher runs with fewer k-points, on the structure relaxed from parallel spins. With the full k-points, and relaxed only where that promised a gain, this state lies 5.2 meV per Fe below parallel spins. Relaxing this order promised next to no gain, so its structure is the one to which the parallel start relaxed. The list leaves out further states, from −3.1 up."]}}